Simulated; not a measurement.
{"formula": "B13N2", "space_group": "C2/m", "property": "Raman spectrum", "method": {"name": "harmonic modes at Γ, from force constants by displacements in r²SCAN", "program": "The DFT code, with our own scripts for the modes and their symmetries", "known_error": "In our tests on 8 metals, half of 23 measured Raman lines were met within 2.1%, but three were 13 to 15% off."}, "notes": ["Only a few kinds of bond are examined in naming a mode's motion, so it may also stretch others.", "The lines' areas aren't calculated.", "Scattering by magnons is left out.", "The k-points can move a metal's low modes far: in our tests a denser mesh raised one by half in one metal, and made a large imaginary one real in another.", "The remaining notes are on the crystal's structure and ground state.", "r²SCAN can give a metal moments that are too large, or that the real one lacks, and can choose the wrong order."], "caution": "Some of these results are doubtful; see the notes after them.", "structure": {"cell": {"a": 8.856, "b": 5.451, "c": 9.544, "beta": 112.26}, "sites": [["B", "4i", 0.033, 0, 0.3386], ["B", "4i", 0.1696, 0, 0.6678], ["B", "4i", 0.2585, 0, 0.3019], ["B", "4i", 0.3317, 0, 0.8357], ["B", "4i", 0.4622, 0, 0.1577], ["B", "8j", 0.0363, 0.2607, 0.6], ["B", "8j", 0.0408, 0.2388, 0.0997], ["B", "8j", 0.1683, 0.3338, 0.0017], ["B", "8j", 0.1699, 0.1677, 0.5054], ["N", "4i", 0.0859, 0, 0.1988], ["N", "4i", 0.4229, 0, 0.3025]], "relaxed_in": "r²SCAN", "starting_structure": "a calculated one from the Materials Project"}, "values": {"lines_allowed_by_symmetry": 45, "strongest_line_cm-1": null, "strongest_line_percent_of_area": null, "strongest_line_efficiency_1e-9_per_cm_per_sr": null, "total_efficiency_1e-9_per_cm_per_sr": null, "lines": [{"frequency_cm-1": 210, "symmetry": "Bg", "kinetic_energy_and_motion": "B 99%; bends B₇N₂ groups"}, {"frequency_cm-1": 275, "symmetry": "Ag", "kinetic_energy_and_motion": "B 60%, N 40%; shifts B₇N₂ groups"}, {"frequency_cm-1": 393, "symmetry": "Bg", "kinetic_energy_and_motion": "B 78%, N 22%; shifts B₇N₂ groups"}, {"frequency_cm-1": 409, "symmetry": "Ag", "kinetic_energy_and_motion": "B 79%, N 21%"}, {"frequency_cm-1": 480, "symmetry": "Bg", "kinetic_energy_and_motion": "B 86%"}, {"frequency_cm-1": 482, "symmetry": "Ag", "kinetic_energy_and_motion": "B 60%, N 40%"}, {"frequency_cm-1": 483, "symmetry": "Bg", "kinetic_energy_and_motion": "B 80%, N 20%; bends B₇N₂ groups"}, {"frequency_cm-1": 512, "symmetry": "Bg", "kinetic_energy_and_motion": "B 88%; turns B₇N₂ groups"}, {"frequency_cm-1": 516, "symmetry": "Ag", "kinetic_energy_and_motion": "B 85%"}, {"frequency_cm-1": 564, "symmetry": "Bg", "kinetic_energy_and_motion": "B 85%; bends B₇N₂ groups"}, {"frequency_cm-1": 566, "symmetry": "Ag", "kinetic_energy_and_motion": "B 85%, N 15%"}, {"frequency_cm-1": 577, "symmetry": "Ag", "kinetic_energy_and_motion": "B 84%, N 16%"}, {"frequency_cm-1": 582, "symmetry": "Bg", "kinetic_energy_and_motion": "B 94%"}, {"frequency_cm-1": 592, "symmetry": "Ag", "kinetic_energy_and_motion": "B 83%, N 17%"}, {"frequency_cm-1": 661, "symmetry": "Ag", "kinetic_energy_and_motion": "B 85%, N 15%; bends B₇N₂ groups"}, {"frequency_cm-1": 667, "symmetry": "Bg", "kinetic_energy_and_motion": "B 95%"}, {"frequency_cm-1": 692, "symmetry": "Ag", "kinetic_energy_and_motion": "B 94%"}, {"frequency_cm-1": 714, "symmetry": "Ag", "kinetic_energy_and_motion": "B 99%; stretches B–B"}, {"frequency_cm-1": 723, "symmetry": "Bg", "kinetic_energy_and_motion": "B 100%; stretches B–B"}, {"frequency_cm-1": 735, "symmetry": "Ag", "kinetic_energy_and_motion": "B 97%; stretches B–B"}, {"frequency_cm-1": 744, "symmetry": "Bg", "kinetic_energy_and_motion": "B 99%; stretches B–B"}, {"frequency_cm-1": 748, "symmetry": "Ag", "kinetic_energy_and_motion": "B 97%; stretches B–B"}, {"frequency_cm-1": 766, "symmetry": "Bg", "kinetic_energy_and_motion": "B 95%; stretches B–B"}, {"frequency_cm-1": 789, "symmetry": "Ag", "kinetic_energy_and_motion": "B 95%; bends B₇N₂ groups"}, {"frequency_cm-1": 799, "symmetry": "Ag", "kinetic_energy_and_motion": "B 97%; stretches B–B"}, {"frequency_cm-1": 811, "symmetry": "Ag", "kinetic_energy_and_motion": "B 82%, N 18%"}, {"frequency_cm-1": 811, "symmetry": "Bg", "kinetic_energy_and_motion": "B 97%"}, {"frequency_cm-1": 820, "symmetry": "Bg", "kinetic_energy_and_motion": "B 79%, N 21%"}, {"frequency_cm-1": 826, "symmetry": "Bg", "kinetic_energy_and_motion": "B 100%"}, {"frequency_cm-1": 835, "symmetry": "Ag", "kinetic_energy_and_motion": "B 77%, N 23%; bends B₇N₂ groups"}, {"frequency_cm-1": 867, "symmetry": "Bg", "kinetic_energy_and_motion": "B 71%, N 29%; bends B₇N₂ groups"}, {"frequency_cm-1": 893, "symmetry": "Ag", "kinetic_energy_and_motion": "B 98%; stretches B–B"}, {"frequency_cm-1": 904, "symmetry": "Ag", "kinetic_energy_and_motion": "N 53%, B 47%; stretches B–N symmetrically"}, {"frequency_cm-1": 994, "symmetry": "Ag", "kinetic_energy_and_motion": "B 89%; stretches B–N"}, {"frequency_cm-1": 1001, "symmetry": "Bg", "kinetic_energy_and_motion": "B 79%, N 21%; stretches B–N antisymmetrically"}, {"frequency_cm-1": 1025, "symmetry": "Bg", "kinetic_energy_and_motion": "B 88%; stretches B–B"}, {"frequency_cm-1": 1037, "symmetry": "Ag", "kinetic_energy_and_motion": "B 96%; stretches B–B"}, {"frequency_cm-1": 1046, "symmetry": "Ag", "kinetic_energy_and_motion": "B 96%; stretches B–B"}, {"frequency_cm-1": 1051, "symmetry": "Ag", "kinetic_energy_and_motion": "B 88%; stretches B–N"}, {"frequency_cm-1": 1056, "symmetry": "Bg", "kinetic_energy_and_motion": "B 89%; stretches B–B"}, {"frequency_cm-1": 1084, "symmetry": "Ag", "kinetic_energy_and_motion": "B 96%; stretches B–B"}, {"frequency_cm-1": 1087, "symmetry": "Bg", "kinetic_energy_and_motion": "B 98%; stretches B–B"}, {"frequency_cm-1": 1109, "symmetry": "Ag", "kinetic_energy_and_motion": "B 77%, N 23%; stretches B–N antisymmetrically"}, {"frequency_cm-1": 1115, "symmetry": "Ag", "kinetic_energy_and_motion": "B 91%; stretches B–B"}, {"frequency_cm-1": 1295, "symmetry": "Ag", "kinetic_energy_and_motion": "B 64%, N 36%; stretches B–N antisymmetrically"}], "optical_modes_by_where_symmetry_allows_them": {"Raman": "26Ag + 19Bg", "infrared": "18Au + 24Bu"}}, "ground_state": {"method": "r²SCAN", "program": "dft", "energy_above_hull_meV_per_atom": 103, "magnetic_order": "antiferromagnetic", "kind_of_order_is_decided_in_this_method": false}, "notes_on_the_results": {"notes": ["In r²SCAN the crystal has no gap, so any laser would be in resonance.", "A separate calculation of its harmonic spectrum, by frozen waves, found no imaginary mode at its own wavevectors.", "The remaining notes are on the crystal's structure and ground state.", "The crystal's relaxation began in space group R-3m with 15 atoms in the primitive cell, and didn't keep that symmetry.", "The magnetic order is undecided, since the lowest states are too close to rank with confidence.", "Against the structure on which the magnetic orders were first compared, the lowest one's relaxation strains the crystal by up to 1.4% and shifts atoms by up to 0.47 Å.", "The ground state's Fermi level lies about 1.6 eV above a gap of about 1.3 eV, with 4 electrons between them for every 60 atoms."]}, "run_times": {"this_property": ["r²SCAN finite-difference Γ-point phonons with their ground state (60 atoms, 225 k-points, spin-polarised): 3.8 h on 16 vCPUs (AMD EPYC)."]}}